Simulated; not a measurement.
{"formula": "LaRu2Al2B", "space_group": "P4/mmm", "property": "vacancy", "of": {"defect": "Ru vacancy", "charge": 0}, "method": {"name": "r²SCAN supercell, relaxed in a fixed cell", "program": "dft", "known_error": "In 25 pure metals the vacancy's energy was 0.3 eV from the measured one on average and up to 1.1 eV off; no alloy or metallic compound was checked, and of magnetic compounds only two oxides, whose O vacancies were 0.3 and 0.9 eV too high."}, "notes": ["It is in a supercell of 48 atoms that repeats every 10.2 Å.", "In the compound the chemical potential of Ru is at most its element's, and wherever it is lower, the vacancy costs less by as much."], "values": {"formation_energy_with_its_atom_put_in_its_element_eV": 2.91, "the_same_with_no_atom_moved_eV": 3.44, "element_as": "hcp Ru (space group P6_3/mmc)", "change_of_net_moment_muB": 0.0}, "structure": {"cell": {"a": 4.213, "c": 5.68}, "sites": [["La", "1a", 0, 0, 0], ["Ru", "2e", 0, 0.5, 0.5], ["Al", "2h", 0.5, 0.5, 0.2498], ["B", "1b", 0, 0, 0.5]], "relaxed_in": "r²SCAN", "starting_structure": "a measured one from the Crystallography Open Database"}, "ground_state": {"method": "r²SCAN", "program": "dft", "energy_above_hull_meV_per_atom": 0, "magnetic_order": "none"}, "notes_on_the_results": {"notes": ["Relaxing moves the nearest atoms: 2 B by 0.19 Å inwards.", "A learned potential (PET-OMat) gave DFT its first guess, and found no other low minimum by pushing the atoms around this vacancy."]}, "run_times": {"this_property": ["The learned potential PET-OMat, relaxations of a supercell with a vacancy (47 atoms, 1 defect position): 29 s on 16 vCPUs (AMD EPYC).", "r²SCAN relaxation in a fixed cell, 2 runs (3×3×3 k-mesh): 14 s (47 atoms, 5 steps) and 14 s (48 atoms, 4 steps) on 16 vCPUs (AMD EPYC).", "r²SCAN single point, 4 runs (47 atoms): from 13 s (3×3×3 k-mesh) to 32 s (3×3×3 k-mesh, spin-polarised) on 16 vCPUs, summing to 1.7 min.", "r²SCAN single point, 2 runs (6 atoms): 8 s (216 k-points) and 19 s (1,536 k-points) on 4 vCPUs (Intel Xeon).", "Together these used 44 vCPU-minutes.", "Its runs, timed or not, include those on the perfect crystal, but not any shared ones behind its element's energy."]}}